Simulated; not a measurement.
{"formula": "C14H10FNO2", "space_group": "P-1", "property": "refractive index and optical absorption", "method": {"name": "r²SCAN+rVV10 by independent particles, moved to HSE06's gap, without excitons, local fields, phonons or spin–orbit coupling", "program": "dft", "known_error": "In our tests on three crystals of molecules or rare-gas atoms the refractive index was 6 to 9% too high, partly because their relaxed cells are denser than the measured ones."}, "notes": ["Local fields, which are strong in a molecule or a molecular ion, would lower the index most along its bonds, and can halve the birefringence, though they hardly changed a carbonate's.", "The onsets rest on HSE06's gap, which is too narrow in such crystals, and leave out excitons, which lower a real edge and so take back much of that error, or reverse it. In our two tests, that gap lay 0.3 and 0.4 eV above the measured edge of absorption.", "Coordinates of k are in the reciprocal axes of the conventional cell.", "The remaining notes are on the crystal's structure and ground state.", "In a crystal of molecules, the gap in r²SCAN+rVV10 was typically 35 to 45% narrower than by G₀W₀ in our tests."], "structure": {"cell": {"a": 6.868, "b": 7.901, "c": 9.856, "alpha": 90.2, "beta": 83.18, "gamma": 74.99}, "sites": [["C", "2i", 0.0514, 0.2145, 0.4885], ["C", "2i", 0.0844, 0.3311, 0.3883], ["C", "2i", 0.1801, 0.5762, 0.1847], ["C", "2i", 0.1964, 0.1462, 0.5746], ["C", "2i", 0.2135, 0.8977, 0.1779], ["C", "2i", 0.2183, 0.737, 0.1192], ["C", "2i", 0.239, 0.0305, 0.0907], ["C", "2i", 0.2507, 0.5285, 0.9466], ["C", "2i", 0.2524, 0.7094, 0.9785], ["C", "2i", 0.2666, 0.3814, 0.3719], ["C", "2i", 0.2702, 1.0036, 0.9487], ["C", "2i", 0.2793, 0.841, 0.8906], ["C", "2i", 0.3799, 0.1923, 0.5584], ["C", "2i", 0.4119, 0.3043, 0.4568], ["H", "2i", 0.034, 0.6152, 0.6751], ["H", "2i", 0.0206, 0.5965, 0.2258], ["H", "2i", 0.0918, 0.8206, 0.5007], ["H", "2i", 0.1684, 0.0569, 0.6532], ["H", "2i", 0.1875, 0.9219, 0.2877], ["H", "2i", 0.2343, 0.1582, 0.1331], ["H", "2i", 0.2885, 0.1117, 0.8851], ["H", "2i", 0.3043, 0.816, 0.7808], ["H", "2i", 0.4539, 0.5146, 0.2652], ["H", "2i", 0.4979, 0.1415, 0.6225], ["O", "2i", 0.208, 0.451, 0.0638], ["O", "2i", 0.2834, 0.4504, 0.8361], ["N", "2i", 0.3081, 0.5054, 0.2819], ["F", "2i", 0.4067, 0.655, 0.5638]], "relaxed_in": "r²SCAN+rVV10", "starting_structure": "a measured one from the Crystallography Open Database"}, "values": {"refractive_index_at_long_wavelengths": 1.81, "electronic_permittivity": 3.28, "refractive_index_at_589_nm": 1.86, "refractive_index_at_589_nm_by_polarisation": {"at 33° from a": 1.68, "at 44° from c": 1.86, "at 45° from b": 2.03}, "birefringence_at_long_wavelengths": 0.309, "birefringence_at_589_nm": 0.348, "abbe_number": 21, "onset_of_direct_absorption_at_1_per_μm_eV": 4.38, "onset_above_band_gap_eV": 1.13, "onset_of_direct_absorption_at_10_per_μm_eV": 4.75, "direct_absorption_at_589_nm_per_μm": 0, "efficiency_of_an_ideal_solar_cell_0.5_μm_thick_by_direct_absorption_percent": 0.3}, "ground_state": {"method": "r²SCAN+rVV10", "program": "dft", "energy_above_hull_meV_per_atom": 246, "magnetic_order": "none"}, "notes_on_the_results": {"notes": ["Every transition is moved up by 0.81 eV, which makes the least direct gap 3.31 eV, as in HSE06. The band gap in HSE06 is 3.25 eV, and without phonons nothing is absorbed between the two.", "The transition across r²SCAN+rVV10's least direct gap, at the zone-boundary point k = (0.5, 0.5, 0.5), is forbidden or nearly so: its Kane energy 2|p|²/m is under 0.01 eV. The first transition at that point whose mean Kane energy is 1 eV or more lies 1.92 eV higher.", "Direct absorption that is under 1 per μm, but can still matter in a thick piece, begins at the least direct gap of 3.31 eV.", "Some polarisation reaches 1 per μm at 4.36 eV, and at 4.83 eV all of them do, a spread of 0.47 eV. The first polarisation lies at 39° from c and the last perpendicular to the bc plane, 65° apart. In between, the strongest absorption falls back to 0.42 per μm, at 4.48 eV.", "Up to 10 eV, the mean ε₂, smoothed by 0.1 eV, has peaks of 6.7 at 5.2 eV, 5.4 at 6.4 eV, 1.2 at 8.0 eV and 1.1 at 9.1 eV.", "The remaining notes are on the crystal's structure and ground state.", "Its volume ends 7% smaller than in the measured structure from which it began. The calculation leaves out thermal and zero-point expansion."]}, "run_times": {"this_property": ["HSE06 single point with band energies (56 atoms, 24 k-points, bands at 4 k-points): 74 s on 32 vCPUs (Intel Xeon).", "r²SCAN+rVV10 single point with independent-particle optics (56 atoms, 40 k-points, 219 bands, k·p interpolation between the k-points): 67 s on 16 vCPUs (Intel Xeon).", "r²SCAN+rVV10 single point with independent-particle optics (56 atoms, 40 k-points, 1 k-point for the optics, 72 empty bands): 58 s on 16 vCPUs (Intel Xeon).", "Together these used 73 vCPU-minutes."]}}